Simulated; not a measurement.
{"formula": "HfPtSn", "space_group": "F-43m", "property": "relaxed structure and ground state", "method": {"name": "vdW-DF2", "program": "VASP 6.6.1", "in_general": "The crystal is relaxed with density functional theory in VASP, a plane-wave PAW code, using vdW-DF2, a nonlocal van der Waals functional, with spin. DFT starts from a learned potential's guess (PET-MAD or PET-OMat) where that lies near the starting structure, and from the starting structure too where the guess goes far. A few collinear magnetic orders are tried wherever a moment survives, and the relaxation keeps the starting symmetry unless such an order lowers it. All this is at 0 K, for perfectly ordered crystals, without zero-point energy, spin–orbit coupling or a Hubbard U. VASP gives the energies, forces and stresses, and our own optimiser moves the atoms and the cell, with the stress corrected for the finite cutoff."}, "structure": {"cell": {"a": 6.541}, "sites": [["Hf", "4a", 0, 0, 0], ["Pt", "4c", 0.25, 0.25, 0.25], ["Sn", "4b", 0.5, 0.5, 0.5]], "relaxed_in": "vdW-DF2", "starting_structure": "a calculated one from the Open Quantum Materials Database", "before_relaxation": {"space_group": "F-43m", "cell": {"a": 6.37}, "sites": [["Hf", "4a", 0, 0, 0], ["Pt", "4c", 0.25, 0.25, 0.25], ["Sn", "4b", 0.5, 0.5, 0.5]]}}, "values": {"volume_Å3_per_atom": 23.32, "density_g_per_cm3": 11.68, "formation_energy_eV_per_atom": -0.823, "band_gap_eV": 0.81, "least_direct_gap_eV": 1.32, "magnetic_order": "none"}, "notes_on_the_results": {"notes": ["Relaxed HfPtSn: space group F-43m, 3 atoms in the primitive cell, 23.32 Å³ per atom, 11.68 g/cm³", "Neighbours: Hf has 4 Pt at 2.83 Å and 6 Sn at 3.27 Å. Pt has 4 Hf at 2.83 Å and 4 Sn at 2.83 Å. Sn has 4 Pt at 2.83 Å and 6 Hf at 3.27 Å.", "Formation energy: −0.823 eV per atom, from hcp Hf (space group P6_3/mmc), fcc Pt (space group Fm-3m) and grey Sn (space group Fd-3m).", "Magnetism: no moments survive from a start with parallel spins.", "Band gap (vdW-DF2): 0.81 eV, indirect, from Γ to X. The least direct gap is 1.32 eV, at Γ."]}, "run_times": {"this_calculation": ["The learned potential PET-MAD, first guess at the structure, which DFT may not use (3 atoms): 14 s on 4 vCPUs (AMD EPYC).", "VASP, vdW-DF2 single point, 3 runs (3 atoms): from 23 s (7×7×7 k-mesh) to 31 s (8×8×8 k-mesh) on 16 vCPUs, summing to 80 s.", "The learned potential PET-OMat, finite-difference Hessian to precondition DFT's relaxation (3 atoms): 11 s on 4 vCPUs (AMD EPYC).", "VASP, vdW-DF2 relaxation (3 atoms, 5×5×5 k-mesh, 3 steps): 36 s on 16 vCPUs (AMD EPYC).", "VASP, vdW-DF2 single point with band energies (3 atoms, 7×7×7 k-mesh, bands at 78 k-points): 44 s on 16 vCPUs (Intel Xeon).", "Together these used 44 vCPU-minutes."]}}